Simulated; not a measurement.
{"material": "amorphous Nb₆₇Ti₃₃ oxide", "family": "optical oxide films and glasses", "design": {"base": "Nb", "second": "Ti", "second_percent": 33, "third": null, "third_percent": 0, "fourth": null, "fourth_percent": 0}, "nominal_atomic_percent": {"Nb": 20.09, "O": 70.01, "Ti": 9.9}, "method": "One cell of this glass, which learned potentials quenched from the melt and DFT then relaxed. One cell's values scatter about the glass's. Springs kept the hot anions from pairing. So fast a quench leaves more disorder than a real glass has, and the composition may really crystallise or unmix. VASP then calculated the cells in r²SCAN+rVV10 at one k-point, without spin. A cell counts as relaxed if no force is over 0.15 eV/Å. A learned potential proposes how the ions follow a strain or a field, and directions in which it slides are pinned. That can leave one cell's modulus a fifth too high. The moduli are Voigt's averages, an upper bound. Neighbours are counted within 1.32 times the cation's usual distance to its three nearest anions, and their means are over the cations. The mean bond length averages each kind of bond's median. The formation energy is from the elements' crystals and molecules, whose runs had their own cutoff and k-meshes, with no correction. The electrons' responses are plain r²SCAN's. The spectrum is of independent electrons on a finer mesh, with the empty bands raised by HSE06's shift. Tauc's line is fitted where α is 30,000 to 200,000 per cm, and no gap is given where it ends well below the cells' lowest transitions. The index is at 633 nm, from ε∞ in a finite field, with that spectrum's dispersion.", "check_against_measurements": {"summary": "Against measurements on dense films and bulk glasses of oxides and oxynitrides, this method's mean error, and its root-mean-square error in a change, were: density 1% low and 5% (45 cases); Young's modulus 18% low and 21% (29 cases); index 1% high and 3% (34 cases); dielectric constant κ 3% low and 37% (76 cases); Tauc gap 13% low and 23% (31 cases, and 1 with no value). Over amorphous materials of all sorts, they were 1% high and 2% for 50 bond lengths, and 1% high and 13% for 53 coordination numbers. No formation energy or thermal conductivity was compared.", "properties": {"density": {"bar": "met", "least_change_taken_as_resolved": "12%"}, "Young's modulus": {"bar": "missed, with an error in a change of 21% (23% among films), against a bar of 11% and 64% for predicting no change", "least_change_taken_as_resolved": "26%"}, "refractive index": {"bar": "missed, with an error in a change of 4.1% among films, against a bar of 3.5% and 19% for predicting no change", "least_change_taken_as_resolved": "7%"}, "dielectric constant κ": {"bar": "missed, with an error in a change of 37% (45% among films), against a bar of 15% and 90% for predicting no change", "least_change_taken_as_resolved": "57%"}, "Tauc gap": {"bar": "missed, with an error in a change of 23%, against a bar of 9% and 39% for predicting no change", "least_change_taken_as_resolved": "26%"}, "mean bond length": {"bar": "missed, with an error in a change of 2.7% among films, against a bar of 2% and 22% for predicting no change", "least_change_taken_as_resolved": "4%"}, "mean coordination number": {"bar": "missed, with an error in a change of 13% (15% among films), against a bar of 10% and 69% for predicting no change", "least_change_taken_as_resolved": "17%"}}}, "atoms_in_the_cell": {"Nb": 20, "O": 70, "Ti": 10}, "density_g_per_cm3": 4.205, "youngs_modulus_gpa": 81.028, "mean_coordination": 5.633, "mean_bond_length_angstrom": 1.959, "formation_energy_ev_per_atom": -2.964, "static_dielectric_constant": 24.823, "refractive_index": 2.239, "tauc_gap_ev": 4.163, "bulk_modulus_gpa": 69.055, "shear_modulus_gpa": 31.059, "electronic_dielectric_constant": 4.737, "hse06_gap_between_levels_at_gamma_ev": 4.269, "failures": [], "structure_from_the_learned_potential": {"cubic_cell_side_angstrom": 11.116, "positions_angstrom": {"Nb": [[4.052, 4.006, 1.622], [8.598, 0.047, 3.478], [2.734, 0.752, 0.101], [8.757, 9.583, 9.757], [7.011, 10.145, 7.18], [1.045, 8.554, 6.616], [7.366, 8.167, 4.427], [11.094, 4.924, 6.308], [10.755, 6.479, 9.189], [6.927, 6.839, 9.243], [5.185, 0.763, 9.143], [2.011, 6.462, 3.755], [0.641, 1.683, 3.187], [1.509, 6.54, 0.5], [10.862, 1.841, 10.723], [3.696, 5.458, 9.748], [6.878, 2.477, 5.362], [4.362, 8.606, 5.207], [0.548, 0.584, 6.603], [3.401, 8.833, 0.754]], "O": [[3.264, 4.206, 8.397], [0.575, 8.152, 8.564], [2.705, 4.974, 0.435], [7.72, 10.038, 5.279], [2.615, 7.52, 2.054], [5.676, 2.449, 8.763], [0.196, 10.018, 5.684], [0.019, 3.374, 2.816], [8.873, 10.232, 7.865], [1.275, 8.369, 0.085], [3.071, 9.879, 10.214], [10.39, 0.213, 3.06], [0.237, 1.627, 5.034], [8.222, 2.85, 8.968], [3.086, 2.433, 0.713], [6.846, 7.343, 11.11], [6.938, 3.917, 6.5], [7.12, 0.117, 9.263], [9.126, 7.584, 9.459], [4.921, 2.415, 2.408], [10.325, 1.333, 7.609], [5.483, 8.521, 3.732], [5.443, 0.048, 2.802], [4.969, 0.562, 0.02], [6.827, 2.604, 0.374], [9.414, 4.558, 5.611], [6.992, 3.599, 3.865], [1.306, 10.229, 7.83], [3.324, 1.366, 9.326], [7.461, 5.171, 9.966], [8.691, 7.29, 5.328], [1.583, 6.034, 9.605], [7.924, 9.656, 0.319], [7.369, 1.034, 6.904], [0.898, 2.81, 9.597], [8.072, 9.352, 2.961], [1.104, 5.142, 4.805], [0.993, 3.632, 7.09], [2.466, 1.473, 3.449], [5.622, 5.069, 1.907], [6.639, 6.086, 4.681], [3.514, 7.201, 10.792], [6.017, 8.543, 6.206], [7.006, 8.766, 8.679], [2.863, 8.403, 6.621], [4.892, 4.314, 10.619], [7.789, 0.842, 2.052], [0.68, 5.915, 2.191], [9.449, 0.777, 10.118], [10.067, 3.317, 0.413], [2.869, 10.582, 1.512], [0.763, 1.346, 1.171], [2.183, 1.42, 6.98], [8.773, 4.967, 2.279], [10.501, 9.628, 10.213], [8.39, 1.487, 4.658], [10.731, 5.971, 0.002], [5.175, 8.987, 1.119], [3.108, 4.677, 2.978], [5.176, 1.713, 5.118], [7.41, 7.142, 2.631], [1.106, 0.324, 10.176], [7.63, 6.321, 7.549], [3.74, 10.322, 4.77], [3.628, 6.911, 4.613], [10.201, 5.042, 8.295], [0.185, 6.735, 6.813], [5.111, 6.404, 8.869], [5.185, 10.743, 7.607], [1.154, 7.797, 4.659]], "Ti": [[6.034, 1.277, 1.453], [7.038, 5.26, 2.965], [1.197, 9.634, 9.641], [4.212, 0.782, 3.839], [6.765, 3.512, 9.976], [7.855, 5.545, 6.0], [2.164, 2.762, 8.263], [8.584, 1.254, 8.381], [6.944, 8.476, 1.348], [10.352, 4.665, 1.649]]}}, "structure_relaxed_by_dft": {"cubic_cell_side_angstrom": 11.093, "positions_angstrom": {"Nb": [[4.067, 3.992, 1.614], [8.61, 0.05, 3.502], [2.696, 0.75, 0.129], [8.708, 9.603, 9.748], [6.985, 10.127, 7.17], [1.032, 8.527, 6.579], [7.361, 8.158, 4.424], [11.065, 4.896, 6.275], [10.703, 6.466, 9.152], [6.927, 6.814, 9.228], [5.143, 0.764, 9.135], [2.027, 6.435, 3.743], [0.647, 1.682, 3.184], [1.495, 6.522, 0.491], [10.822, 1.829, 10.681], [3.682, 5.444, 9.72], [6.868, 2.472, 5.365], [4.363, 8.591, 5.201], [0.54, 0.591, 6.592], [3.393, 8.808, 0.747]], "O": [[3.272, 4.182, 8.375], [0.588, 8.114, 8.534], [2.72, 4.98, 0.442], [7.726, 10.04, 5.269], [2.617, 7.489, 2.052], [5.647, 2.445, 8.735], [0.187, 10.014, 5.656], [0.016, 3.368, 2.812], [8.862, 10.236, 7.853], [1.271, 8.355, 0.093], [3.06, 9.869, 10.191], [10.399, 0.205, 3.057], [0.235, 1.642, 5.033], [8.223, 2.862, 8.975], [3.085, 2.43, 0.719], [6.867, 7.364, 11.079], [6.915, 3.902, 6.523], [7.089, 0.125, 9.231], [9.089, 7.555, 9.432], [4.937, 2.383, 2.41], [10.312, 1.366, 7.622], [5.471, 8.49, 3.718], [5.454, 0.017, 2.794], [4.951, 0.536, 0.015], [6.815, 2.589, 0.374], [9.381, 4.538, 5.569], [6.959, 3.612, 3.872], [1.279, 10.21, 7.816], [3.294, 1.358, 9.314], [7.441, 5.159, 9.966], [8.695, 7.275, 5.289], [1.578, 6.001, 9.589], [7.881, 9.714, 0.33], [7.34, 1.05, 6.894], [0.899, 2.809, 9.588], [8.049, 9.35, 2.947], [1.116, 5.116, 4.797], [0.978, 3.604, 7.08], [2.473, 1.479, 3.434], [5.627, 5.069, 1.888], [6.611, 6.085, 4.689], [3.511, 7.2, 10.744], [6.021, 8.523, 6.198], [6.999, 8.767, 8.667], [2.847, 8.39, 6.605], [4.878, 4.3, 10.612], [7.798, 0.863, 2.08], [0.686, 5.889, 2.186], [9.405, 0.737, 10.086], [10.029, 3.297, 0.405], [2.839, 10.55, 1.529], [0.765, 1.365, 1.155], [2.193, 1.398, 6.954], [8.764, 4.965, 2.289], [10.467, 9.579, 10.185], [8.394, 1.521, 4.646], [10.701, 5.961, 11.092], [5.165, 8.972, 1.113], [3.125, 4.659, 2.977], [5.174, 1.694, 5.115], [7.405, 7.136, 2.627], [1.078, 0.318, 10.161], [7.622, 6.335, 7.519], [3.739, 10.301, 4.747], [3.629, 6.884, 4.63], [10.153, 5.026, 8.256], [0.174, 6.711, 6.781], [5.114, 6.376, 8.842], [5.166, 10.712, 7.585], [1.159, 7.777, 4.642]], "Ti": [[6.042, 1.241, 1.454], [7.029, 5.258, 2.965], [1.169, 9.606, 9.616], [4.22, 0.786, 3.822], [6.745, 3.491, 9.955], [7.822, 5.512, 5.986], [2.157, 2.75, 8.242], [8.567, 1.268, 8.353], [6.94, 8.485, 1.358], [10.334, 4.648, 1.639]]}}, "run_times": ["melt and quench on the learned potential PET-MAD-S 1.6 (with VASP's single points, to correct its pressure), 6 runs (97 to 100 atoms): 3,934 to 12,431 s each on 4 vCPUs (AMD EPYC, Intel Xeon).", "r²SCAN+rVV10 relaxation in VASP, 6 runs (97 to 100 atoms): 605 to 1,493 s each on 16 vCPUs (AMD EPYC, Intel Xeon).", "r²SCAN response to a field in VASP, 4 runs (100 atoms): 1,758 to 3,675 s each on 16 vCPUs (AMD EPYC, Intel Xeon).", "r²SCAN+rVV10 force constants in VASP, 4 runs (100 atoms): 603 to 1,205 s each on 16 vCPUs (AMD EPYC, Intel Xeon).", "r²SCAN+rVV10 elastic constants in VASP, 6 runs (97 to 100 atoms): 1,129 to 1,944 s each on 16 vCPUs (AMD EPYC, Intel Xeon).", "HSE06 levels in VASP, 4 runs (100 atoms): 178 to 410 s each on 16 vCPUs (AMD EPYC, Intel Xeon).", "r²SCAN optical spectrum in VASP, 4 runs (100 atoms): 834 to 1,449 s each on 16 vCPUs (AMD EPYC, Intel Xeon).", "r²SCAN response to a field in VASP (again, by damped steps, as the Born charges had missed their sum rule) (100 atoms): 5,952 s on 16 vCPUs (AMD EPYC)."]}